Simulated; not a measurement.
{"formula": "Rb2HgCdBr6", "space_group": "C2/m", "property": "effective masses", "method": {"name": "r²SCAN+rVV10 without spin–orbit coupling or phonons, as the bare bands' conductivity masses, averaged over each edge's carriers at 300 K", "program": "The DFT code and BoltzTraP2 26.3.1", "known_error": "In our tests against HSE06 with spin–orbit coupling, r²SCAN's mean masses were 8% off for the electrons of 12 semiconductors and 13% off for the holes of nine, which were mostly too light."}, "notes": ["A carrier's mass is the harmonic mean over directions.", "The distance to the next band is the least at one k-point, among the states within 0.1 eV of the edge.", "Spin–orbit coupling on its heavy atoms can change the masses markedly.", "Coordinates of k are in the reciprocal axes of the conventional cell.", "The remaining notes are on the crystal's structure and ground state.", "The gap of a halide in r²SCAN+rVV10 is typically 25 to 35% too narrow, by our tests."], "structure": {"cell": {"a": 10.504, "b": 11.453, "c": 7.41, "beta": 133.19}, "sites": [["Rb", "4g", 0, 0.2511, 0], ["Hg", "2c", 0, 0, 0.5], ["Cd", "2d", 0, 0.5, 0.5], ["Br", "4h", 0, 0.2591, 0.5], ["Br", "4i", 0.1752, 0, 0.3658], ["Br", "4i", 0.3179, 0, 0.0118]], "relaxed_in": "r²SCAN+rVV10", "starting_structure": "a calculated one from the Alexandria database"}, "values": {"electron_mass_mₑ": 0.37, "electron_masses_by_direction_mₑ": {"at 11° from the normal to the bc plane": 0.36, "along b": 0.37, "at 11° from c": 0.39}, "electron_density_of_states_mass_mₑ": 0.37, "effective_density_of_conduction_states_at_300_K_per_cm3": 5.6e+18, "conduction_bottom_at": "Γ", "distance_to_the_next_conduction_band_eV": 3.71, "hole_mass_mₑ": 0.95, "hole_masses_by_direction_mₑ": {"at 16° from the normal to the bc plane": 0.76, "across that direction": 1.1}, "hole_density_of_states_mass_mₑ": 1.7, "effective_density_of_valence_states_at_300_K_per_cm3": 5.4e+19, "valence_top_at": "zone-boundary point k = (0, 0, 0.5)", "distance_to_the_next_valence_band_eV": 0.15}, "ground_state": {"method": "r²SCAN+rVV10", "program": "dft", "energy_above_hull_meV_per_atom": 36, "magnetic_order": "none"}, "notes_on_the_results": {"notes": ["The remaining notes are on the crystal's structure and ground state.", "The crystal's relaxation began in space group P-1 with 10 atoms in the primitive cell, and ended within 0.03 Å of the higher symmetry of space group C2/m."]}, "run_times": {"this_property": ["r²SCAN+rVV10 single point with band energies, 5 runs (10 atoms, 3×3×3 k-mesh): from 9 s (bands at 106 k-points) to 21 s (bands at 320 k-points) on 16 vCPUs (Intel Xeon), summing to 76 s.", "BoltzTraP2, band interpolation and Boltzmann transport (10 atoms, 4 bands, 633 irreducible k-points): 7 s on 4 vCPUs (AMD EPYC).", "Together these used 21 vCPU-minutes."]}}